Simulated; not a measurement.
{"title": "Br* + H* → HBr(g), at two top atoms that face each other across a trough (Ge–Br and Ge–H) on otherwise H-covered Si(110)", "sort": "recombinative desorption", "process": "epitaxy on Si from the vapour, or its doping, pretreatment or contamination", "equation": "Br* + H* → HBr(g)", "surface": "H-covered Si(110): unreconstructed. Each dangling bond bears H, except at the reacting site. The site is two top atoms that face each other across a trough (Ge and Ge), of which the first bears Br and the second H. In the equation, * marks a group on the surface.", "series": [{"series": "recombinative desorption, as the reaction changes (crystal: Si; face: (110); cover of the other sites: H; site: two top atoms that face each other across a trough; site's atoms: Ge and Ge)", "what_changes": "the reaction", "here": "Br* + H* → HBr(g), at two top atoms that face each other across a trough (Ge–Br and Ge–H)"}, {"series": "recombinative desorption, as the site changes (reaction: Br* + H* → HBr(g); crystal: Si; face: (110); cover of the other sites: H; site's atoms: Ge and Ge)", "what_changes": "the site", "here": "at two top atoms that face each other across a trough (Ge–Br and Ge–H)"}, {"series": "recombinative desorption, as the site's atoms change (reaction: Br* + H* → HBr(g); crystal: Si; face: (110); cover of the other sites: H; site: two top atoms that face each other across a trough)", "what_changes": "the site's atoms", "here": "at two top atoms that face each other across a trough (Ge–Br and Ge–H)"}], "method": {"slab": "The slab has 5 atomic layers, and was built at the bulk's r²SCAN+rVV10 lattice constants. Its lowest layer is held, as is the underside's ending of H. The top's reconstruction and cover were chosen, and weren't tested against others. For this record DFT relaxed all but the 24 held atoms of the slab's 84 (Ge₂Si₅₈H₂₃Br), in a periodic cell of 11.53 by 10.87 Å at 90° (1.25 nm²) that is 22.5 Å high.", "dft": "Plane-wave PAW DFT in our DFT code, with a cutoff of 510 eV (around which the plane waves fade out), a 2×2 mesh of k-points shifted from Γ by 0.5 and 0.5 of a step, Gaussian smearing of 0.02 eV and a dipole correction. Each gas is one molecule in a box, at the same cutoff. Structures were converged on r²SCAN+rVV10's own forces, to 0.03 eV/Å unless a doubt says otherwise, by our optimiser, in which a learned potential only chooses the next point. Each energy is then a single point with a search for lower electronic states, magnetic ones included. The values in HSE06-D3(BJ), rev-vdW-DF2 and RPBE are such single points on r²SCAN+rVV10's structures, and not those methods' own minima or saddles. RPBE has no dispersion term, so can put a state that dispersion binds, as it does a large adsorbed molecule, far too high.", "search": "Paths were searched with the potential PET-MAD (PET-MAD-S 1.6, learned from r²SCAN without spin), with D3(BJ) added. From 1 choice of reacting atoms it relaxed 240 poses with the bonds half made, tried to climb from 1 of them to saddles, and drove the bonds from 30 other starts, and found 30 paths, repeats included. One of the lowest paths was then tried in DFT. A path, or another reaction altogether, may exist.", "zero_point_terms": "They are harmonic, from the vibrations of 14 atoms at and around the reacting bonds, with all the others held. Each is for r²SCAN+rVV10's own states, and needn't suit a method whose value is between others."}, "known_errors": ["This sort of step missed our check against measurements. Against 6 measured barriers to the desorption of H₂ from Si, Ge and diamond, and of HCl and HBr from Ge, with zero-point terms added and the lowest of our mechanisms for each, r²SCAN+rVV10 was off by 0.33 eV on average (15% of their mean size), and too high in 4. On the same structures the error was 0.34 eV (15%) in HSE06-D3(BJ), 0.43 eV (19%) in rev-vdW-DF2, 0.49 eV (21%) in RPBE. Of 8 differences over 0.3 eV between those cases, r²SCAN+rVV10 had the right sign in 8, and was off by 0.63 eV (39%) on average. Most of the references rest on desorption peaks with an assumed prefactor, and are uncertain by about 15%. The largest misses, on diamond, are each for one mechanism. ", "In 94 random steps of this kind, a second search with two to four times the tries found a path more than 0.1 eV lower, or one with no barrier, in 6, where barriers averaged 1.0 eV. Six slower ones hadn't ended, and neither search can find a mechanism that wasn't among its routes.", "On our structures, mostly of non-metals, VASP's single points repeated 133 of r²SCAN+rVV10's barriers to 0.008 eV on average (1% of their mean size), and 159 reaction energies to 0.012 eV (1%). A finer k-mesh moved such values by under 0.01 eV on average (under 1%), and by 0.17 eV at most.", "Energies are electronic ones, extrapolated to no smearing, with no zero-point, thermal or entropy terms and no spin–orbit coupling. They hold for this slab and coverage, and the slab's size wasn't varied for this case."], "reacting_bonds": {"where_the_product's_search_began": "the two groups join and leave", "bonds_to_form": ["Br84–H83"], "bonds_to_break": ["Ge8–H83"], "bonds_free_to_break_or_stay": ["Ge5–Br84"]}, "outcome": "No path for this step was found, so the barrier is unknown. One search ended thus: “The path has a hump, at which no saddle was found.” The product is the lowest that a separate search with the potential found, relaxed by DFT.", "values": [{"quantity": "barrier", "definition": "No path was found.", "eV": null}, {"quantity": "reaction energy", "definition": "The energy of the products apart less that of the surface before the step. It's negative where the step releases energy. The surface after is the lowest of 3 relaxed forms.", "eV": {"r²SCAN+rVV10": 2.57, "HSE06-D3(BJ)": 2.67, "rev-vdW-DF2": 2.45, "RPBE": 1.96}, "agreement": "The slab's 3 methods with dispersion agree on the sign, and span 0.22 eV, or 9% of r²SCAN+rVV10's value. RPBE, without dispersion, has the same sign as r²SCAN+rVV10.", "zero_point_term_to_add_eV": {"r²SCAN+rVV10": -0.08}}], "states": {"about": "All of these are r²SCAN+rVV10's, unless a key names another method. An atom's number is its place in the cell, and a bonded neighbour is any atom within about 1.3 times the sum of the covalent radii, which at a saddle can be a mere contact. Energies count from the surface before the step, with any arriving gas far away. Stiff vibrations are the harmonic ones above 1300 cm⁻¹, of the atoms around the reacting bonds alone. Bader's charges are left out where their basins were doubtful, and on a slab with covalent bonds between like atoms, where their signs can mislead. Löwdin's are on another scale, and are too positive by the electrons that their orbitals miss, as their mean shows. Atoms' moments are Hirshfeld's. A slab's gap and edges are those of the whole thin slab at its k-points, surface states and underside included, so they aren't the material's own. Those points omit Γ, so they can overstate even the slab's gap, and serve only to compare states. Where a molecule has no bound empty level, its LUMO is a state of its box. The dipole is the whole cell's, and is positive where its positive end is on top.", "in_order": [{"state": "the surface before the step", "is": "a minimum", "energy_eV": 0.0, "lengths_Å": {"Br84–H83": 3.02, "Ge8–H83": 1.53, "Ge5–Br84": 2.36}, "stiff_vibrations_per_cm": [2094, 2153, 2154, 2164, 2167], "bonded_neighbours_Å": {"Ge5": "Br84 2.36, Si3 2.37, Si2 2.37, Si17 2.40", "Ge8": "H83 1.53, Si10 2.37, Si11 2.38, Si20 2.39", "H83": "Ge8 1.53", "Br84": "Ge5 2.36"}, "loewdin_charges_e": {"Ge5": 0.17, "Ge8": 0.02, "H83": 0.0, "Br84": -0.23, "mean of all atoms": 0.04}, "gap_eV": {"r²SCAN+rVV10": 2.05, "HSE06-D3(BJ)": 2.48}, "band_edges_from_the_vacuum_eV": {"r²SCAN+rVV10": {"highest_filled": -5.55, "lowest_empty": -3.5}, "HSE06-D3(BJ)": {"highest_filled": -5.78, "lowest_empty": -3.3}}, "dipole_e_Å": -0.19}, {"state": "the surface after the step", "is": "a minimum", "stiff_vibrations_per_cm": [2149, 2151, 2154, 2159], "bonded_neighbours_Å": {"Ge5": "Si2 2.37, Si17 2.37, Si3 2.37", "Ge8": "Si11 2.37, Si10 2.37, Si20 2.37"}, "loewdin_charges_e": {"Ge5": -0.06, "Ge8": -0.06, "mean of all atoms": 0.04}, "moments_muB": {"cell": 0.0, "Ge8": -0.53, "Ge5": 0.53}, "gap_eV": {"r²SCAN+rVV10": 1.03, "HSE06-D3(BJ)": 1.41}, "band_edges_from_the_vacuum_eV": {"r²SCAN+rVV10": {"highest_filled": -5.06, "lowest_empty": -4.03}, "HSE06-D3(BJ)": {"highest_filled": -5.23, "lowest_empty": -3.83}}, "dipole_e_Å": -0.03}, {"state": "the leaving gas", "is": "a molecule of HBr", "lengths_Å": {"Br84–H83": 1.42}, "stiff_vibrations_per_cm": [2636], "bonded_neighbours_Å": {"H83": "Br84 1.42", "Br84": "H83 1.42"}, "loewdin_charges_e": {"H83": 0.22, "Br84": -0.14, "mean of all atoms": 0.04}, "homo_lumo_gap_eV": {"r²SCAN+rVV10": 6.8, "HSE06-D3(BJ)": 7.32}}]}, "structures": {"about": "Positions in Å of the reacting groups and the atoms that hold them, with the vacuum along +z. The slab is periodic in its plane, so two bonded atoms may be printed a cell apart. The minima and saddles are r²SCAN+rVV10's.", "the surface before the step": "Si2 3.78 1.31 14.88; Si3 7.75 1.31 14.88; Ge5 5.77 2.61 14.84; Ge8 3.83 6.83 14.92; Si10 1.88 8.19 14.88; Si11 5.79 8.17 14.91; Si17 5.77 4.11 12.97; Si20 3.83 5.44 12.98; H83 3.78 5.95 16.17; Br84 5.77 3.80 16.88", "the surface after the step": "Si2 3.81 1.36 14.90; Si3 7.71 1.36 14.90; Ge5 5.76 2.71 14.88; Ge8 3.85 6.81 14.88; Si10 1.90 8.15 14.90; Si11 5.80 8.16 14.90; Si17 5.77 4.09 12.95; Si20 3.84 5.42 12.95"}, "run_times": ["relaxations with the learned potential PET-MAD and D3(BJ) (84 atoms): 20 s on 8 vCPUs (Intel Xeon).", "search for the step's paths with the learned potential PET-MAD and D3(BJ), 2 runs (84 atoms): 212 to 509 s each on 16 vCPUs (Intel Xeon).", "r²SCAN+rVV10 relaxation in our DFT code, with the learned potential PET-MAD choosing the steps, 6 runs (82 to 84 atoms): 46 to 160 s each on 16 vCPUs (AMD EPYC, Intel Xeon).", "r²SCAN+rVV10 single point in our DFT code, with a search for lower electronic states, 7 runs (82 to 84 atoms): 73 to 461 s each on 16 vCPUs (AMD EPYC, Intel Xeon).", "r²SCAN+rVV10 search for saddles and their ends in our DFT code, with the learned potential PET-MAD choosing the steps, 2 runs (84 atoms): 2,188 to 2,658 s each on 16 vCPUs (AMD EPYC).", "search for the lowest product with the learned potential PET-MAD and D3(BJ) (84 atoms): 73 s on 16 vCPUs (Intel Xeon).", "r²SCAN+rVV10 relaxation of a molecule in our DFT code, with the learned potential PET-MAD choosing the steps (2 atoms): 10 s on 8 vCPUs (AMD EPYC).", "r²SCAN+rVV10 single point of a molecule in our DFT code, with a search for lower electronic states (2 atoms): 16 s on 8 vCPUs (AMD EPYC).", "rev-vdW-DF2 single point of a molecule in our DFT code, with a search for lower electronic states (2 atoms): 15 s on 8 vCPUs (Intel Xeon).", "RPBE single point of a molecule in our DFT code, with a search for lower electronic states (2 atoms): 8 s on 8 vCPUs (Intel Xeon).", "HSE06-D3(BJ) single point of a molecule in our DFT code, with a search for lower electronic states (2 atoms): 16 s on 8 vCPUs (Intel Xeon).", "rev-vdW-DF2 single point in our DFT code, with a search for lower electronic states, 2 runs (82 to 84 atoms): 41 to 62 s each on 16 vCPUs (AMD EPYC, Intel Xeon).", "RPBE single point in our DFT code, with a search for lower electronic states, 2 runs (82 to 84 atoms): 23 to 49 s each on 16 vCPUs (AMD EPYC).", "HSE06-D3(BJ) single point in our DFT code, with a search for lower electronic states, 2 runs (82 to 84 atoms): 414 to 463 s each on 16 vCPUs (Intel Xeon 6975P-C).", "r²SCAN+rVV10 force constants by finite differences in our DFT code, 2 runs (82 to 84 atoms): 434 to 1,957 s each on 16 vCPUs (AMD EPYC).", "r²SCAN+rVV10 force constants by finite differences in our DFT code (2 atoms): 32 s on 8 vCPUs (Intel Xeon)."]}